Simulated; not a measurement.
{"formula": "C7H6BFO3", "space_group": "P-1", "property": "refractive index and optical absorption", "method": {"name": "r²SCAN+rVV10 by independent particles, moved to HSE06's gap, without excitons, local fields, phonons or spin–orbit coupling", "program": "dft", "known_error": "In our tests on three crystals of molecules or rare-gas atoms the refractive index was 6 to 9% too high, partly because their relaxed cells are denser than the measured ones."}, "notes": ["Local fields, which are strong in a molecule or a molecular ion, would lower the index most along its bonds, and can halve the birefringence, though they hardly changed a carbonate's.", "The onsets rest on HSE06's gap, which is too narrow in such crystals, and leave out excitons, which lower a real edge and so take back much of that error, or reverse it. In our two tests, that gap lay 0.3 and 0.4 eV above the measured edge of absorption.", "Coordinates of k are in the reciprocal axes of the conventional cell.", "The remaining notes are on the crystal's structure and ground state.", "In a crystal of molecules, the gap in r²SCAN+rVV10 was typically 35 to 45% narrower than by G₀W₀ in our tests."], "structure": {"cell": {"a": 6.834, "b": 7.479, "c": 7.966, "alpha": 102.57, "beta": 104.73, "gamma": 113.55}, "sites": [["C", "2i", 0.1552, 0.346, 0.1755], ["C", "2i", 0.1694, 0.273, 0.3205], ["C", "2i", 0.2071, 0.5535, 0.2166], ["C", "2i", 0.2322, 0.3954, 0.5057], ["C", "2i", 0.2372, 0.2885, 0.6386], ["C", "2i", 0.2696, 0.6806, 0.398], ["C", "2i", 0.2842, 0.6083, 0.5458], ["H", "2i", 0.1104, 0.2439, 0.0366], ["H", "2i", 0.1889, 0.1231, 0.5796], ["H", "2i", 0.2027, 0.6183, 0.1074], ["H", "2i", 0.3103, 0.8423, 0.4258], ["H", "2i", 0.393, 0.6072, 0.8888], ["H", "2i", 0.4385, 0.0684, 0.8662], ["B", "2i", 0.3655, 0.7806, 0.7423], ["O", "2i", 0.2913, 0.3645, 0.8071], ["O", "2i", 0.3792, 0.9661, 0.7402], ["O", "2i", 0.4269, 0.7543, 0.9081], ["F", "2i", 0.1234, 0.0722, 0.2793]], "relaxed_in": "r²SCAN+rVV10", "starting_structure": "a measured one from the Crystallography Open Database"}, "values": {"refractive_index_at_long_wavelengths": 1.78, "electronic_permittivity": 3.17, "refractive_index_at_589_nm": 1.84, "refractive_index_at_589_nm_by_polarisation": {"at 17° from a": 1.51, "at 23° from b": 1.89, "at 12° from c": 2.08}, "birefringence_at_long_wavelengths": 0.485, "birefringence_at_589_nm": 0.57, "abbe_number": 16, "onset_of_direct_absorption_at_1_per_μm_eV": 3.9, "onset_above_band_gap_eV": 0.05, "onset_of_direct_absorption_at_10_per_μm_eV": 4.11, "direct_absorption_at_589_nm_per_μm": 0, "efficiency_of_an_ideal_solar_cell_0.5_μm_thick_by_direct_absorption_percent": 0.1}, "ground_state": {"method": "r²SCAN+rVV10", "program": "dft", "energy_above_hull_meV_per_atom": 277, "magnetic_order": "none"}, "notes_on_the_results": {"notes": ["Every transition is moved up by 0.82 eV, which makes the least direct gap 3.89 eV, as in HSE06. The band gap in HSE06 is 3.85 eV, and without phonons nothing is absorbed between the two.", "The transition across r²SCAN+rVV10's least direct gap, at a point near k = (−0.5, 0.27, 0.33), is weak: its Kane energy 2|p|²/m is 0.02 eV, as a mean over polarisations. The first transition at that point whose mean Kane energy is 1 eV or more lies 0.32 eV higher.", "Some polarisation reaches 1 per μm at 3.89 eV, and at 4.15 eV all of them do, a spread of 0.26 eV. The first polarisation lies at 12° from c and the last at 35° from b, 83° apart.", "Up to 11 eV, the mean ε₂, smoothed by 0.1 eV, has 6 peaks, of which the lowest in energy and the most prominent are 5.5 at 4.3 eV, 1.8 at 5.5 eV, 4.6 at 6.4 eV and 2.3 at 7.2 eV.", "The remaining notes are on the crystal's structure and ground state.", "Its volume ends 9% smaller than in the measured structure from which it began. The calculation leaves out thermal and zero-point expansion."]}, "run_times": {"this_property": ["HSE06 single point with band energies (36 atoms, 18 k-points, bands at 9 k-points): 14 s on 16 vCPUs (AMD EPYC).", "r²SCAN+rVV10 single point with independent-particle optics (36 atoms, 60 k-points, 147 bands, k·p interpolation between the k-points): 22 s on 16 vCPUs (AMD EPYC).", "r²SCAN+rVV10 single point with independent-particle optics (36 atoms, 60 k-points, 1 k-point for the optics, 50 empty bands): 16 s on 16 vCPUs (AMD EPYC).", "Together these used 14 vCPU-minutes."]}}